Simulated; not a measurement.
{"formula": "RbHg2AuCl8", "space_group": "P-1", "property": "electric field gradients and quadrupole couplings", "method": {"name": "r²SCAN+rVV10", "program": "dft", "known_error": "These runs use's own PAW data, which differ from the ground state's."}, "notes": ["The gradients are for atoms at rest. Vzz is the tensor's principal value of largest size. A coupling is the size of eQVzz/h, for the isotope's tabulated quadrupole moment Q (Stone, IAEA, INDC(NDS)-0833, 2021). A site's number counts its element's sites in the structure's order.", "Spin–orbit coupling is left out, which can move the gradients at and beside Hg and Au. In our tests it moved some heavy elements' by next to nothing, and Bi's in Bi₂Se₃ by over half.", "We haven't compared a gradient at Hg with measurement, so the known error doesn't cover it.", "The remaining notes are on the crystal's structure and ground state.", "In our tests on compounds of Rh, Ir, Pd, Pt or Au with oxygen or a halogen, the gap in r²SCAN+rVV10 was typically 30 to 50% narrower than HSE06's, which may itself be too wide."], "values": {"sites": {"Rb": {"Vzz_1e21_V_per_m2": -6.29, "asymmetry": 0.37, "isotope": "87Rb", "quadrupole_coupling_size_MHz": 20.3, "highest_NQR_line_MHz": 10.4}, "Hg": {"Vzz_1e21_V_per_m2": -53.9, "asymmetry": 0.12, "isotope": "201Hg", "quadrupole_coupling_size_MHz": 504, "highest_NQR_line_MHz": 253}, "Au": {"Vzz_1e21_V_per_m2": -7.86, "asymmetry": 0.26, "Vzz_axis": "at 88° to its shortest bond (to Cl)", "isotope": "197Au", "quadrupole_coupling_size_MHz": 104, "highest_NQR_line_MHz": 52.5}, "Cl1": {"Vzz_1e21_V_per_m2": 28.1, "asymmetry": 0.19, "isotope": "35Cl", "quadrupole_coupling_size_MHz": 55.5, "highest_NQR_line_MHz": 27.9}, "Cl2": {"Vzz_1e21_V_per_m2": 27.9, "asymmetry": 0.16, "isotope": "35Cl", "quadrupole_coupling_size_MHz": 55.0, "highest_NQR_line_MHz": 27.6}, "Cl3": {"Vzz_1e21_V_per_m2": 22.2, "asymmetry": 0.26, "isotope": "35Cl", "quadrupole_coupling_size_MHz": 43.9, "highest_NQR_line_MHz": 22.2}, "Cl4": {"Vzz_1e21_V_per_m2": 22.5, "asymmetry": 0.08, "isotope": "35Cl", "quadrupole_coupling_size_MHz": 44.4, "highest_NQR_line_MHz": 22.2}}}, "structure": {"cell": {"a": 6.462, "b": 6.827, "c": 8.661, "alpha": 82.06, "beta": 82.91, "gamma": 70.1}, "sites": [["Rb", "1a", 0, 0, 0], ["Hg", "2i", 0.4737, 0.4939, 0.7283], ["Au", "1b", 0, 0, 0.5], ["Cl", "2i", 0.0313, 0.7449, 0.3408], ["Cl", "2i", -0.0251, 0.7635, 0.7141], ["Cl", "2i", 0.48, 0.2501, 0.4668], ["Cl", "2i", 0.4244, 0.2741, 0.9495]], "relaxed_in": "r²SCAN+rVV10", "starting_structure": "a calculated one from the Alexandria database"}, "ground_state": {"method": "r²SCAN+rVV10", "program": "dft", "energy_above_hull_meV_per_atom": 52, "magnetic_order": "none"}, "notes_on_the_results": {"notes": ["By Löwdin's projections in the DFT code, Au's d orbitals hold 9.23 electrons, and dxy + dx²−y² − (dxz + dyz)/2 − dz² is −0.62, with z along the axis of Vzz. These counts move charge from anions to cations, so they compare only between sites with like neighbours, and to about 0.03 electron. A positive imbalance makes Vzz more positive, but uneven p orbitals, which aren't counted, often outweigh it.", "The gradient at Au is less sure than the known error says. Those of linear gold(I) were 11 to 38% too small, and those of square-planar gold(III) up to 1.9 mm/s off, most of all where the measured one is near zero."]}, "run_times": {"this_property": ["r²SCAN+rVV10 single point with electric field gradients (12 atoms, 120 k-points): 62 s on 4 vCPUs (Intel Xeon).", "r²SCAN+rVV10 single point (12 atoms, 120 k-points): 23 s on 16 vCPUs (Intel Xeon).", "Together these used 10 vCPU-minutes."]}}